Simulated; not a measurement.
{"formula": "MoBr3", "space_group": "P6_3/mcm", "property": "effective masses", "method": {"name": "r²SCAN+U+rVV10 without spin–orbit coupling or phonons, as the bare bands' conductivity masses, averaged over each edge's carriers at 300 K", "program": "The DFT code and BoltzTraP2 26.3.1"}, "notes": ["A carrier's mass is the harmonic mean over directions.", "The distance to the next band is the least at one k-point, among the states within 0.1 eV of the edge.", "Spin–orbit coupling splits a degenerate valence top, and can make the holes' density-of-states mass lighter.", "The moments are held in their order, which a real crystal may have lost at 300 K. Another order, even of nearly the same energy, can halve or double a heavy mass.", "These masses can depend strongly on the U, and with the same U two codes differed by a quarter in one of our tests. Real carriers in such a crystal may hop as small polarons, which are left out.", "The remaining notes are on the crystal's structure and ground state.", "A real form can lie above another if it is made at high pressure or temperature. DFT can also misrank two forms, as r²SCAN puts rutile above anatase, and hcp Co above bcc.", "r²SCAN+U+rVV10 can choose the wrong magnetic order, or give one to a crystal that really has none."], "caution": "Some of these results are doubtful; see the notes after them.", "structure": {"cell": {"a": 6.558, "c": 6.422}, "sites": [["Mo", "2b", 0, 0, 0], ["Br", "6g", 0.3158, 0, 0.25]], "relaxed_in": "r²SCAN+U+rVV10 (U = 2.7 eV on Mo)", "starting_structure": "a measured one from the Crystallography Open Database"}, "values": {"electron_mass_mₑ": 2.1, "electron_masses_by_direction_mₑ": {"in the ab plane": 4.1, "along c": 1.0}, "electron_density_of_states_mass_mₑ": 6.2, "effective_density_of_conduction_states_at_300_K_per_cm3": 3.9e+20, "conduction_bottom_at": "Γ", "distance_to_the_next_conduction_band_of_its_spin_eV": 0.0, "hole_mass_mₑ": 3.6, "hole_masses_by_direction_mₑ": {"in the ab plane": 4.6, "along c": 2.5}, "hole_density_of_states_mass_mₑ": 4.9, "effective_density_of_valence_states_at_300_K_per_cm3": 2.8e+20, "valence_top_at": "A", "distance_to_the_next_valence_band_of_its_spin_eV": 0.0}, "ground_state": {"method": "r²SCAN+U+rVV10", "program": "dft", "energy_above_hull_meV_per_atom": 31, "magnetic_order": "antiferromagnetic"}, "notes_on_the_results": {"notes": ["Two bands of one spin meet at the conduction bottom.", "Two bands of one spin meet at the valence top.", "HSE06 puts the conduction bottom at A, so the electrons' masses may differ from these.", "HSE06 puts the valence top at L, so the holes' masses may differ from these.", "The remaining notes are on the crystal's structure and ground state.", "The crystal's relaxation began in space group Pmmn with 16 atoms in the primitive cell, and ended within 0.03 Å of the higher symmetry of space group P6_3/mcm.", "The crystal lies 31 meV per atom above another structure of this formula, one built by analogy with a form of CrBr₃, in space group R-3.", "The gap in r²SCAN+U+rVV10 may be too narrow, but a U on Mo or W can also open a gap in a crystal that is really a metal.", "A U works against bonds between atoms of Mo or W, and favours moments in their place: in our tests with r²SCAN, it removed the pairs of MoO₂'s measured structure, and took the real La₂Mo₂O₇ from 9 to 67 meV per atom above the hull. Here such atoms have moments and lie near enough to bond, so those moments, the structure and any gap may be false, and the crystal may seem more stable than it is."], "on_the_method": {"known_error": "We have no test on magnets or on bands as narrow as its holes', whose masses depend strongly on the functional and the U, and whose real carriers often hop as small polarons."}}, "run_times": {"this_property": ["r²SCAN+U+rVV10 single point with band energies, 6 runs (8 atoms, 180 k-points, spin-polarised): from 9 s (bands at 18 k-points) to 27 s (bands at 320 k-points) on 16 vCPUs (AMD EPYC), summing to 1.8 min.", "BoltzTraP2, band interpolation and Boltzmann transport (8 atoms, 12 bands, 614 irreducible k-points): 30 s on 4 vCPUs (AMD EPYC).", "Together these used 31 vCPU-minutes."]}}